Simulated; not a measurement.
{"material": "amorphous SiO₂/largely crystalline HfO₂ with an oxide layer of 75% Tl and 25% Ti", "family": "dipole layers between amorphous silica and largely crystalline hafnia", "design": {"dopant": "Tl", "codopant": "Ti", "share": 25}, "added_cations_1e14_per_cm2": {"Ti": 1.81, "Tl": 5.44}, "method": "Learned potentials made this structure. NEP89 quenched the two films, and PET-MAD relaxed them, and then, with every mass set to 25 u, melted the middle of the stack at 5000 K, held it at 3200 K for 4.5 ps, cooled it to 1400 K in 9 ps and then to 100 K, and relaxed it. r²SCAN at 500 eV (PAW, Γ point, dipole correction) then relaxed it for up to 12 steps, towards 0.12 eV/Å. Atoms tagged 0 stayed where the potentials put them, and those tagged 2 moved as one body. The undoped stacks' and crystalline oxides' values were calculated beforehand in the DFT code, with the same PAW files. A threshold shift is the vacuum step of a blank, which is the same stack with a layer of HfO₂, less this stack's.", "check_against_measurements": "This method missed its check: for six elements, differences between mean shifts were 0.32 V off, where 0.25 was allowed and predicting no change gives 0.44. That supports a large change's direction, and not its size. The other quantities are unchecked. Measured with Ti alone, in other stacks: about +0.25 V for 1 nm of its oxide (Maeng et al., Applied Physics Letters 96, 082905, 2010). No measured shift was compared for Tl.", "limits": "There is no silicon channel, gate metal or fixed charge, and the layer was put at the interface by hand. The potentials have no explicit long-range electrostatics. PET-MAD's energies favour large dipoles more than r²SCAN's do, so it probably exaggerates differences between layers. The slab's free faces can set its gap. The melt's height is fixed by an assumed volume for each oxide, which the added thickness mostly repeats.", "note": "This is one small glass. Its step scatters from glass to glass by 0.6 to 1.2 V, depending on the layer, so only the mean of many is a prediction. A state's shares are as the DFT code divides it among the atoms, and another division would give other shares.", "zero_of_the_shifts": "The blank only adds HfO₂ to HfO₂, which should shift nothing, yet its vacuum step lies 0.26 ± 0.05 V from that of the stack with no layer, for an unknown cause. So the zero of these shifts is unsure by about that much, and those from the blank were mostly more negative than the measured ones.", "threshold_shift_of_all_cells_V": {"mean": -0.962, "standard_error": 0.072, "cells": 125, "mean_from_the_stack_with_no_layer": -0.69}, "r2SCAN": {"vacuum_step_hafnia_less_silica_eV": -0.969, "slab_gap_eV": 2.955, "highest_filled_state_shares": {"O": 0.61, "Si": 0.02, "Hf": 0.02, "Tl": 0.35, "Ti": 0.0}, "lowest_empty_state_shares": {"O": 0.2, "Si": 0.0, "Hf": 0.05, "Tl": 0.0, "Ti": 0.75}, "threshold_shift_V": -0.653, "largest_force_left_eV_per_angstrom": 0.108, "dopants": {"Ti": {"effective_coordination_number": 4.41, "oxygen_bond_angstrom": 1.88, "share_of_its_oxygens_on_Si": 0.2, "share_of_its_oxygens_on_Hf": 0.8}, "Tl": {"effective_coordination_number": 3.19, "oxygen_bond_angstrom": 2.617, "share_of_its_oxygens_on_Si": 0.25, "share_of_its_oxygens_on_Hf": 0.8}}, "Si_O_Si_bridges": 45, "oxygens_on_one_Si": 6, "O_O_bonds": 0}, "structure_from_the_learned_potentials": {"cell_angstrom": [10.5, 10.5, 29.0], "elements": "O Si O Si O O O Si Si Si Si O O O O O O O Si O O O O O O O O Si Si O O O Si Si Si Si O O O O O Si O Si Si O O Si O O O Si Si Si O O Si O O O O O O O O O O Si Si O O Si O O O O Hf O Hf O Hf O O O O O O O Hf O O O O Hf O Hf Hf Hf Hf Hf O O O O O O O O Hf Hf O O O O O O O O Hf Hf O O Hf O Hf O O Hf O Hf O Hf O O Hf O Hf O Hf Hf O Hf O O O Tl O O O Tl O O Tl Ti Tl Tl O Tl Ti", "tags": "111000110111011110001100110111010010110011110001111000000001000001000001122112111111121221121221221122221211112111222112122222222112112122121122111111111111111", "positions_angstrom": [[7.221, 6.839, 12.233], [1.35, 3.121, 10.514], [6.734, 2.594, 9.865], [8.991, 2.382, 6.32], [5.299, 9.043, 7.219], [9.316, 6.219, 5.234], [10.368, 2.528, 10.387], [9.368, 1.446, 11.032], [4.609, 7.704, 7.802], [0.614, 5.76, 10.825], [6.727, 2.715, 11.49], [2.529, 1.989, 10.586], [9.418, 9.768, 7.582], [1.9, 10.062, 10.084], [7.095, 5.597, 9.853], [2.122, 6.529, 10.516], [4.172, 5.141, 9.633], [3.86, 3.095, 8.108], [1.38, 1.75, 6.679], [6.755, 5.609, 5.227], [1.112, 4.338, 11.581], [4.354, 7.714, 9.409], [10.026, 8.776, 5.233], [5.055, 3.831, 5.968], [6.531, 4.261, 11.964], [8.628, 0.767, 9.785], [8.08, 2.36, 7.674], [3.767, 6.532, 10.369], [0.141, 7.786, 13.068], [1.237, 8.729, 12.245], [10.437, 7.407, 7.432], [5.098, 2.621, 20.092], [5.292, 5.45, 5.9], [2.692, 6.386, 6.251], [2.6, 0.828, 9.388], [8.342, 5.941, 8.86], [4.867, 6.387, 11.56], [9.853, 5.678, 9.711], [0.071, 2.704, 6.593], [8.96, 0.892, 5.616], [1.713, 4.076, 9.274], [4.538, 1.907, 13.419], [10.495, 6.483, 12.119], [0.654, 9.556, 10.955], [9.948, 10.167, 6.084], [8.339, 5.241, 7.419], [8.464, 3.611, 5.401], [7.51, 1.532, 8.917], [10.337, 0.305, 11.642], [3.791, 3.306, 13.568], [5.677, 1.899, 14.642], [4.161, 2.634, 6.586], [5.199, 0.071, 7.734], [8.218, 5.172, 5.8], [0.951, 0.298, 6.081], [2.693, 2.35, 5.914], [10.4, 7.28, 5.801], [2.547, 5.174, 7.344], [3.906, 0.121, 8.713], [10.276, 8.686, 9.886], [8.208, 7.57, 8.701], [5.4, 6.366, 7.267], [3.919, 6.022, 5.217], [6.625, 0.3, 8.442], [1.715, 1.569, 8.243], [5.526, 1.837, 12.074], [4.995, 1.237, 6.608], [9.597, 8.398, 8.432], [3.162, 4.442, 8.672], [3.12, 7.67, 7.145], [1.366, 6.71, 5.4], [6.427, 5.773, 11.353], [5.472, 6.206, 20.166], [1.805, 9.676, 23.779], [1.806, 6.178, 23.783], [2.924, 3.95, 18.248], [7.232, 0.731, 14.909], [1.803, 2.675, 23.779], [6.439, 9.697, 18.185], [0.205, 6.154, 20.159], [4.005, 0.744, 19.64], [7.465, 2.556, 16.861], [6.812, 9.825, 13.524], [5.254, 0.99, 18.086], [2.965, 9.427, 19.276], [4.21, 4.428, 21.769], [9.019, 1.56, 14.83], [9.459, 4.434, 21.768], [2.955, 7.927, 23.355], [7.762, 8.282, 18.745], [10.245, 9.692, 19.918], [9.463, 7.926, 21.77], [3.619, 0.588, 13.474], [2.952, 0.926, 23.352], [6.73, 0.929, 21.966], [9.377, 6.505, 15.939], [0.369, 9.676, 22.25], [5.62, 6.178, 22.254], [4.076, 7.887, 19.69], [9.558, 7.75, 19.512], [9.456, 0.932, 21.767], [1.485, 4.428, 21.965], [9.496, 9.68, 23.718], [9.494, 2.68, 23.719], [8.212, 6.041, 19.724], [9.498, 6.178, 23.725], [7.574, 0.646, 19.025], [7.994, 7.526, 14.927], [9.485, 2.944, 16.171], [9.491, 4.5, 19.678], [6.734, 4.429, 21.963], [5.838, 4.39, 18.317], [0.202, 2.74, 20.097], [8.079, 2.996, 19.539], [4.206, 0.927, 21.769], [7.057, 6.177, 23.782], [4.247, 9.679, 23.727], [6.983, 9.993, 16.352], [4.259, 4.533, 19.599], [8.201, 0.928, 23.351], [3.041, 6.248, 19.427], [4.247, 6.175, 23.722], [8.206, 7.927, 23.353], [1.49, 7.927, 21.963], [2.952, 4.425, 23.353], [7.053, 2.68, 23.78], [6.737, 7.926, 21.965], [5.616, 2.679, 22.253], [7.056, 9.676, 23.78], [9.395, 1.082, 19.594], [1.06, 2.693, 16.064], [5.618, 9.677, 22.254], [10.076, 1.491, 17.794], [10.283, 4.24, 17.868], [0.367, 2.678, 22.25], [0.343, 7.405, 14.598], [8.204, 4.428, 23.353], [1.481, 0.927, 21.963], [1.324, 2.8, 18.049], [0.369, 6.179, 22.253], [5.395, 9.654, 20.128], [6.733, 6.375, 18.426], [4.212, 7.933, 21.772], [4.243, 2.677, 23.722], [2.321, 1.33, 18.865], [1.851, 4.568, 14.233], [10.179, 7.38, 17.638], [5.285, 7.874, 18.027], [8.215, 2.127, 11.969], [2.053, 6.186, 17.24], [7.784, 5.828, 16.926], [9.589, 4.67, 15.215], [1.225, 0.675, 14.317], [6.635, 2.488, 18.455], [4.244, 8.904, 13.716], [5.52, 4.435, 15.12], [9.311, 8.697, 12.858], [1.348, 9.754, 17.455], [7.666, 8.216, 13.36]]}, "structure_after_r2SCAN": {"cell_angstrom": [10.5, 10.5, 29.0], "elements": "O Si O Si O O O Si Si Si Si O O O O O O O Si O O O O O O O O Si Si O O O Si Si Si Si O O O O O Si O Si Si O O Si O O O Si Si Si O O Si O O O O O O O O O O Si Si O O Si O O O O Hf O Hf O Hf O O O O O O O Hf O O O O Hf O Hf Hf Hf Hf Hf O O O O O O O O Hf Hf O O O O O O O O Hf Hf O O Hf O Hf O O Hf O Hf O Hf O O Hf O Hf O Hf Hf O Hf O O O Tl O O O Tl O O Tl Ti Tl Tl O Tl Ti", "tags": "111000110111011110001100110111010010110011110001111000000001000001000001122112111111121221121221221122221211112111222112122222222112112122121122111111111111111", "positions_angstrom": [[7.229, 6.913, 12.207], [1.361, 3.118, 10.51], [6.75, 2.584, 9.899], [8.991, 2.382, 6.32], [5.299, 9.043, 7.219], [9.316, 6.219, 5.234], [10.39, 2.511, 10.366], [9.395, 1.439, 11.033], [4.609, 7.704, 7.802], [0.622, 5.752, 10.838], [6.785, 2.742, 11.527], [2.546, 1.988, 10.586], [9.418, 9.768, 7.582], [1.9, 10.06, 10.085], [7.092, 5.609, 9.849], [2.134, 6.516, 10.526], [4.18, 5.146, 9.616], [3.86, 3.095, 8.108], [1.38, 1.75, 6.679], [6.755, 5.609, 5.227], [1.124, 4.324, 11.584], [4.359, 7.71, 9.409], [10.026, 8.776, 5.233], [5.055, 3.831, 5.968], [6.614, 4.298, 11.981], [8.636, 0.768, 9.792], [8.08, 2.36, 7.674], [3.779, 6.526, 10.373], [0.179, 7.775, 13.084], [1.267, 8.709, 12.241], [10.437, 7.407, 7.432], [5.29, 2.514, 20.263], [5.292, 5.45, 5.9], [2.692, 6.386, 6.251], [2.598, 0.824, 9.39], [8.342, 5.941, 8.86], [4.876, 6.364, 11.563], [9.86, 5.675, 9.716], [0.071, 2.704, 6.593], [8.96, 0.892, 5.616], [1.719, 4.07, 9.271], [4.704, 1.947, 13.563], [10.511, 6.473, 12.136], [0.66, 9.542, 10.963], [9.948, 10.167, 6.084], [8.339, 5.241, 7.419], [8.464, 3.611, 5.401], [7.513, 1.532, 8.929], [10.355, 0.298, 11.647], [3.916, 3.32, 13.723], [5.899, 1.964, 14.728], [4.161, 2.634, 6.586], [5.199, 0.071, 7.734], [8.218, 5.172, 5.8], [0.951, 0.298, 6.081], [2.693, 2.35, 5.914], [10.4, 7.28, 5.801], [2.547, 5.174, 7.344], [3.906, 0.121, 8.713], [10.28, 8.682, 9.884], [8.208, 7.57, 8.701], [5.4, 6.366, 7.267], [3.919, 6.022, 5.217], [6.625, 0.3, 8.442], [1.715, 1.569, 8.243], [5.595, 1.884, 12.156], [4.995, 1.237, 6.608], [9.597, 8.398, 8.432], [3.162, 4.442, 8.672], [3.12, 7.67, 7.145], [1.366, 6.71, 5.4], [6.457, 5.801, 11.364], [5.652, 6.104, 20.329], [1.97, 9.563, 23.95], [1.972, 6.065, 23.954], [3.095, 3.825, 18.452], [7.392, 0.739, 15.116], [1.969, 2.562, 23.95], [6.61, 9.594, 18.345], [0.371, 6.043, 20.315], [4.176, 0.636, 19.814], [7.643, 2.432, 17.013], [6.929, 9.87, 13.706], [5.419, 0.892, 18.254], [3.139, 9.319, 19.435], [4.376, 4.315, 21.941], [9.194, 1.521, 14.959], [9.625, 4.32, 21.939], [3.121, 7.813, 23.526], [7.925, 8.188, 18.931], [10.411, 9.576, 20.056], [9.629, 7.812, 21.941], [3.819, 0.609, 13.685], [3.118, 0.813, 23.523], [6.896, 0.815, 22.137], [9.489, 6.489, 16.006], [0.535, 9.563, 22.421], [5.786, 6.064, 22.425], [4.246, 7.783, 19.857], [9.726, 7.636, 19.647], [9.622, 0.819, 21.938], [1.65, 4.315, 22.136], [9.662, 9.567, 23.889], [9.66, 2.567, 23.89], [8.399, 5.912, 19.802], [9.663, 6.064, 23.896], [7.736, 0.549, 19.195], [8.113, 7.474, 14.922], [9.676, 2.877, 16.337], [9.676, 4.382, 19.857], [6.9, 4.316, 22.135], [6.018, 4.289, 18.47], [0.39, 2.622, 20.264], [8.259, 2.878, 19.714], [4.372, 0.814, 21.94], [7.223, 6.064, 23.953], [4.413, 9.566, 23.898], [7.174, 9.941, 16.524], [4.452, 4.424, 19.764], [8.367, 0.815, 23.522], [3.225, 6.142, 19.58], [4.413, 6.062, 23.894], [8.372, 7.814, 23.524], [1.655, 7.814, 22.134], [3.118, 4.312, 23.524], [7.219, 2.566, 23.951], [6.903, 7.813, 22.136], [5.782, 2.566, 22.424], [7.221, 9.563, 23.951], [9.564, 0.97, 19.762], [1.226, 2.602, 16.233], [5.783, 9.563, 22.425], [10.243, 1.37, 17.962], [10.44, 4.11, 18.045], [0.533, 2.565, 22.421], [0.41, 7.393, 14.617], [8.37, 4.315, 23.524], [1.647, 0.814, 22.134], [1.504, 2.679, 18.226], [0.535, 6.066, 22.425], [5.566, 9.551, 20.292], [6.89, 6.287, 18.565], [4.378, 7.82, 21.943], [4.409, 2.564, 23.893], [2.49, 1.205, 19.038], [1.986, 4.598, 14.256], [10.314, 7.286, 17.746], [5.454, 7.785, 18.185], [8.275, 2.151, 11.98], [2.202, 6.049, 17.403], [7.853, 5.876, 16.961], [9.743, 4.627, 15.406], [1.364, 0.679, 14.403], [6.819, 2.357, 18.629], [4.387, 8.924, 13.774], [5.698, 4.438, 15.37], [9.36, 8.697, 12.873], [1.487, 9.688, 17.616], [7.718, 8.237, 13.408]]}, "run_times": ["melt and quench of 2 cells with the learned potential PET-MAD, 64 runs (159 atoms): 1,997 to 5,311 s each on 4 vCPUs (AMD EPYC, Intel Xeon).", "r²SCAN relaxation, 125 runs (159 atoms): 112 to 1,273 s each on 16 vCPUs (AMD EPYC, Intel Xeon).", "HSE06 single point, 4 runs (159 atoms): 459 to 720 s each on 16 vCPUs (AMD EPYC)."]}